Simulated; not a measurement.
{"formula": "Sr2Pd3InGa4", "space_group": "P-4m2", "property": "optical response and colour of a metal", "method": {"name": "r²SCAN", "program": "dft", "known_error": "In our tests on 21 metals, its reflectance near 633 nm missed the measured one by 4 percentage points in the median, but by 19 to 28 in copper, TiN and AuAl₂, and in an earlier test by 38 in VN."}, "notes": ["The spectrum is that of independent particles, without local fields or spin–orbit coupling. The free electrons' damping isn't calculated, but taken as 0.1 eV. The transitions between bands are smeared by 0.1 eV, and their lifetimes, which would smooth peaks and dips, are left out.", "A reflectance is a flat surface's at normal incidence, and the colour is that of its mirror reflection in daylight. They and ε are means over polarisations. The film is free-standing and has that mean ε, and the sunlight is AM1.5G. The sphere is far smaller than the wavelength, and a value for a range is a mean over photon energy.", "The lowest plasmon is taken as the first energy at which ε₁ rises through zero with an ε₂ under 2, or under 5 if that zero is sharp. The strongest peak of energy loss can lie far higher. Over 8 eV ε₁ often grazes zero, so the plasmon can be many eV wide, and another zero could have counted. Its energy hasn't been tested against measurement."], "structure": {"cell": {"a": 4.389, "c": 10.825}, "sites": [["Sr", "2g", 0, 0.5, 0.2562], ["Pd", "1a", 0, 0, 0], ["Pd", "2g", 0, 0.5, 0.6205], ["In", "1b", 0.5, 0.5, 0], ["Ga", "1c", 0.5, 0.5, 0.5], ["Ga", "1d", 0, 0, 0.5], ["Ga", "2g", 0, 0.5, 0.8551]], "relaxed_in": "r²SCAN", "starting_structure": "a calculated one from the Alexandria database"}, "values": {"unscreened_plasma_energy_of_free_electrons_eV": 4.73, "least_unscreened_plasma_energy_over_polarisations_eV": 3.08, "polarisation_of_plasmon_and_onset": "across c", "lowest_plasmon_eV": 12.14, "interband_onset_eV": null, "reflectance_percent": {"450 nm": 56, "550 nm": 63, "633 nm": 67, "650 nm": 68}, "permittivity_at_633_nm": {"ε1": -9.9, "ε2": 11}, "interband_ε2": {"0.5 eV": 80, "0.75 eV": 40, "1 eV": 37, "1.25 eV": 23, "1.5 eV": 19, "2 eV": 10, "3 eV": 5.5, "5 eV": 5.1}, "plasmonic_quality_−ε1/ε2_at_633_nm": 0.93, "colour_CIELAB": {"L*": 83, "a*": -1, "b*": 6, "C*": 6}, "sunlight_absorbed_by_an_opaque_piece_percent": 31, "daylight_through_a_10_nm_film_percent": 36, "width_of_hyperbolic_range_eV": 0.0, "absorption_of_a_small_sphere_in_water_um2_per_um3": {"400 to 700 nm": 30, "700 to 1350 nm": 4.4}, "mean_interband_ε2_from_800_to_2500_nm": 36}, "ground_state": {"method": "r²SCAN", "program": "dft", "energy_above_hull_meV_per_atom": 49, "magnetic_order": "none"}, "notes_on_the_results": {"notes": ["The free electrons' plasma energy is 4.73 eV (5.4 across c and 3.1 along c). The plasmon is given for light polarised across c, where the crystal conducts best. That polarisation's ε₁ first rises through zero at 6.70 eV, but with an ε₂ of 4.0 that is too damped to count as a plasmon. With such a loss a zero counts only if its width is under a fifth of its energy, and this one's width is 6.21 eV. The lowest zero that is sharp, or has little loss, is the plasmon at 12.14 eV.", "For light polarised across c, the ε₂ of the transitions between bands is already over 1 at 0.3 eV, the lowest energy that is looked at, so no onset is given. A clear window, in which it stays under 1 just above the plasmon, is looked for only where the plasmon lies under 5 eV.", "At 633 nm, by axis, ε is −7.6 + 11i across c and −14 + 10i along c. Depending on the polarisation, it reflects 62% across c and 76% along c, a contrast of 14 points.", "The absorption of a small sphere of it in water has no strong, clear peak between 0.5 and 5 eV, but rises to 86 μm² per μm³ by 5 eV. The sphere's plasmon needs ε₁ near −3.5 and a small ε₂.", "From 3.19 eV to 3.79 eV, ε₁ is negative for one polarisation and positive for another, and that is the widest of several such stretches. But to count as hyperbolic it has to be larger in size than ε₂ in both, and no such range is 0.05 eV wide. Within that stretch it comes nearest at 3.40 eV, where ε is −1.9 + 5.5i across c and 1.6 + 6.1i along c."]}, "run_times": {"this_property": ["r²SCAN single point with independent-particle optics (10 atoms, 294 k-points, 147-point k-mesh for the optics, 159 bands, k·p interpolation between the k-points): 2.0 min on 4 vCPUs (AMD EPYC)."]}}